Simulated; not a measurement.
{"formula": "SrSnTeO6", "space_group": "P312", "property": "refractive index and optical absorption", "method": {"name": "r²SCAN by independent particles, moved to HSE06's gap, without excitons, local fields, phonons or spin–orbit coupling", "program": "dft", "known_error": "In our tests on 54 crystals with direct gaps over 1.2 eV, it missed the refractive index measured below the gap by 3% on average, while Abbe numbers were about a quarter too high, and absorption near the edge was often only half the measured."}, "notes": ["If p, d or f levels of Te form a band edge, spin–orbit coupling mixes them, which can brighten a weak or forbidden transition, though not one that parity forbids.", "The remaining notes are on the crystal's structure and ground state.", "The gap in r²SCAN is typically 20 to 30% too narrow, by our tests."], "structure": {"cell": {"a": 5.319, "c": 5.368}, "sites": [["Sr", "1a", 0, 0, 0], ["Sn", "1d", "1/3", "2/3", 0.5], ["Te", "1f", "2/3", "1/3", 0.5], ["O", "6l", 0.3847, 0.0186, 0.705]], "relaxed_in": "r²SCAN", "starting_structure": "a calculated one, made by putting other elements into a structure from the Materials Project or the Crystallography Open Database and relaxing it with the learned potential PET-OMat"}, "values": {"refractive_index_at_long_wavelengths": 1.78, "electronic_permittivity": 3.19, "refractive_index_at_589_nm": 1.81, "refractive_index_at_589_nm_by_polarisation": {"across c": 1.83, "along c": 1.78}, "birefringence_at_long_wavelengths": 0.048, "birefringence_at_589_nm": 0.051, "abbe_number": 45, "onset_of_direct_absorption_at_1_per_μm_eV": 5.16, "onset_above_band_gap_eV": 0.57, "onset_of_direct_absorption_at_10_per_μm_eV": 5.62, "direct_absorption_at_589_nm_per_μm": 0, "efficiency_of_an_ideal_solar_cell_0.5_μm_thick_by_direct_absorption_percent": 0.0}, "ground_state": {"method": "r²SCAN", "program": "dft", "energy_above_hull_meV_per_atom": 0, "magnetic_order": "none"}, "notes_on_the_results": {"notes": ["Every transition is moved up by 1.08 eV, which makes the least direct gap 4.72 eV, as in HSE06. The band gap in HSE06 is 4.59 eV, and without phonons nothing is absorbed between the two.", "The transition across r²SCAN's least direct gap, at Γ, is weak: its Kane energy 2|p|²/m is 0.14 eV, as a mean over polarisations (0.21 across c and 0.00 along c). That is summed over the 2 transitions within about 0.03 eV of the lowest. The first transition at that point whose mean Kane energy is 1 eV or more lies 0.47 eV higher.", "Direct absorption that is under 1 per μm, but can still matter in a thick piece, begins at the least direct gap of 4.72 eV.", "The polarisations' onsets lie close together: their spread, from where one reaches 1 per μm to where all do, is 0.04 eV.", "Up to 12 eV, the mean ε₂, smoothed, has peaks of 1.8 at 6.8 eV, 2.4 at 9.1 eV and 6.6 at 10.6 eV.", "The onsets share the error of HSE06's gap. In our tests on crystals other than halides to which it gave 4 to 6 eV, HSE06 missed 14 measured band gaps by 0.4 eV on average, nearly always too narrow, and 28 edges of absorption by as much, either way."]}, "run_times": {"this_property": ["HSE06 single point with band energies (9 atoms, 4×4×4 k-mesh, bands at 1 k-point): 16 s on 16 vCPUs (AMD EPYC).", "r²SCAN single point with independent-particle optics, 2 runs (9 atoms, 150 k-points): 14 s (1 k-point for the optics, 22 empty bands) and 6.5 min (34 empty bands) on 4 vCPUs.", "Together these used 31 vCPU-minutes."]}}